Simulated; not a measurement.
{"formula": "Zr5CN4", "space_group": "R-3m", "property": "band gap", "method": {"name": "HSE06, without phonons or spin–orbit coupling", "program": "dft", "known_error": "In our tests HSE06 closed several narrow gaps, of up to 0.3 eV, and an optical one of 0.75 eV. A zero can also be false where the real crystal has a lower symmetry."}, "notes": ["The calculation keeps the crystal's symmetry, so it could miss a gap that needs orbitals or charges to order, or atoms to pair.", "The remaining notes are on the crystal's structure and ground state.", "Another structure of this formula, one from Alexandria in space group I4/m, lies 13 meV per atom below the crystal."], "values": {"band_gap_eV": 0.0}, "structure": {"cell": {"a": 3.266, "c": 39.857}, "sites": [["Zr", "3a", 0, 0, 0], ["Zr", "6c", 0, 0, 0.1998], ["Zr", "6c", 0, 0, 0.3992], ["C", "3b", 0, 0, 0.5], ["N", "6c", 0, 0, 0.0984], ["N", "6c", 0, 0, 0.2999]], "relaxed_in": "r²SCAN", "starting_structure": "a calculated one, made by putting other elements into a structure from the Materials Project or the Crystallography Open Database and relaxing it with the learned potential PET-OMat"}, "ground_state": {"method": "r²SCAN", "program": "dft", "energy_above_hull_meV_per_atom": 16, "band_gap_eV": 0.0, "magnetic_order": "none"}, "run_times": {"this_property": ["HSE06 single point with band energies (10 atoms, 128 k-points, bands at 8 k-points): 1.7 min on 16 vCPUs (AMD EPYC)."]}}